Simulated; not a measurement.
{"step": "CH2CH* + O* → C2H2* + OH*", "face": "Co(0001)", "about": "Part of a network of reactions for the thermal atomic layer deposition of Co on itself. The slab was cut from the crystal at rev-vdW-DF2's lattice (a = 2.478, c = 4.003 Å), and is 6.0 Å thick, with its lowest 50% of atoms held. It's a magnet in rev-vdW-DF2, with up to 1.7 μB on an atom, and the learned potentials that proposed its structures take no spin. In rev-vdW-DF2's tests of this slab with Cl, CO and an adatom, a finer k-mesh than the energies' moved an energy of adsorption by up to 0.02 eV (1.2%), a wider cell (where the site was the same) by 0.01 eV (0.7%), and more held layers by 0.02 eV (0.9%), where the percentages are of those energies' mean size. r²SCAN+rVV10 makes the clean slab a stronger magnet than rev-vdW-DF2 does (1.80 μB an atom against 1.67), and can stand apart on it: counted from CH₄ and H₂, it puts a C atom 0.67 eV higher, against at most 0.13 on the pure metals without spin.", "method": "Plane-wave PAW DFT in our DFT code. rev-vdW-DF2 made the structures and vibrations, from starts that learned potentials proposed, and r²SCAN+rVV10, optB88-vdW and RPBE are single points on those structures. optB88-vdW is close kin to rev-vdW-DF2, so their agreement shows little, and RPBE has no dispersion, so it binds large fragments too weakly. A star marks what is adsorbed. Each fragment is alone in its cell on a clean face, where a film that grows is crowded and rough. Energies are electronic, with no zero-point energy unless they say so. The slab is Co64, with its lowest 32 atoms held, in a cell of 0.85 nm² by 22.5 Å, with a dipole correction. Its k-mesh is 2×2 shifted for structures and 3×3 shifted for energies, which are extrapolated from a Gaussian smearing of 0.2 eV. Each energy had a search for lower electronic states. rev-vdW-DF2's also tested for a magnet, and the other methods have spin only where it found one. Wavenumbers are with the slab held still, so by the reduced mass the stretch of a bond to one of its atoms is too low, by up to about half where that atom is much the lighter. Reactants and products are each at their lowest found, and apart, from runs that aren't among those timed here. Atoms count as bonded within 1.22 times the sum of their covalent radii plus 0.1 Å, and hollows of different stacking aren't told apart.", "search": "The learned potential PET-MAD began 18 scans and 40 guesses with the bonds half made, and refined the lowest, which it also tried at 24 other places. Another learned potential climbed from 32 copies of the lowest tops. DFT tried 4 of the lowest paths, and a lower one may exist. Moves between sites and conformers are taken to be faster than the step. One calculator jumped between all these structures, which is the likely cause of any warning on its trajectory's energy.", "known_errors": ["Against 15 barriers of small molecules on Ru, Rh, Ir and NiAl, derived from measurements (three are those of functionals that match molecular beams, one of them RPBE), the mean absolute error was 0.41 eV (46% of the mean size) in rev-vdW-DF2, 0.50 (55%) in r²SCAN+rVV10, 0.35 (39%) in optB88-vdW and 0.16 (18%) in RPBE. On average rev-vdW-DF2 put the 7 from the gas 0.56 eV (77%) too low, the 5 splittings on the surface 0.29 eV (31%) too low and the 3 recombinations 0.28 eV (22%) too high. In rev-vdW-DF2, 29 differences between them of over 0.2 eV (0.87 on average) were 58% off, and 86% had the right sign. So rev-vdW-DF2 missed our pass mark (0.2 eV and 25%, with differences under 50% off and 85% right in sign). RPBE met it. Trends between faces are barely tested. No measured case had a halogen, a precursor or a large ligand, or was on Mo or a silicide.", "A random 162 steps were searched again on PET-MAD alone, about three times as hard and from another seed. In rev-vdW-DF2 its top was over 0.1 eV lower (about 14% of a typical barrier) in 24, and that much higher in 11. Only 10 of the lower ones were converged saddles that lead to the products, and those were at most 0.5 eV lower.", "As a test of the program alone, VASP made r²SCAN+rVV10 single points on the same structures for 1099 steps of smaller fragments without spin. Its barriers differed from our DFT code's by a mean 0.004 eV (0.6% of their mean size), and by at most 0.03."], "outcome": "The top is a saddle that was converged on DFT's forces, with a negative curvature along its mode. DFT relaxations from its two sides gave the structures before and after it. Those could stop at 0.05 eV/Å, so either may be a shelf and no true minimum.", "top_above_the_reactants_eV": {"rev-vdW-DF2": 0.89, "r²SCAN+rVV10": 0.8, "optB88-vdW": 0.97, "RPBE": 0.96, "range": "0.17 eV, 19% of their mean size (0.17 eV without RPBE)"}, "reaction_energy_eV": {"rev-vdW-DF2": -0.46, "r²SCAN+rVV10": -0.81, "optB88-vdW": -0.39, "RPBE": -0.39, "range": "0.42 eV, 82% of their mean size (0.42 eV without RPBE)", "signs": "agree"}, "rates": {"about": "By transition-state theory, at kT/h over the highest in free energy of the top and the two sides, with no tunnelling, diffusion or count of equivalent paths. Where two fragments meet, a constant is per site, and is to be multiplied by both coverages. The adsorbate's atoms vibrate harmonically on a rigid slab, with imaginary modes and those under 50 cm⁻¹ raised to that, which understates the entropy of what is loosely bound.", "°C": [200, 300, 400], "forward": {"rev-vdW-DF2_zero_point_change_to_the_top_eV": -0.14, "rev-vdW-DF2_prefactor_over_the_top_at_300_°C_per_s": "7.9e+12", "log10_rate_constant_per_s": {"rev-vdW-DF2": [4.8, 6.3, 7.3], "r²SCAN+rVV10": [5.8, 7.1, 8.0], "optB88-vdW": [3.9, 5.6, 6.7], "RPBE": [4.1, 5.7, 6.8], "range": [1.9, 1.5, 1.3], "range_without_RPBE": [1.9, 1.5, 1.3]}}, "backward": {"rev-vdW-DF2_zero_point_change_to_the_top_eV": -0.13, "rev-vdW-DF2_prefactor_over_the_top_at_300_°C_per_s": "8.0e+12", "log10_rate_constant_per_s": {"rev-vdW-DF2": [-0.1, 2.2, 3.8], "r²SCAN+rVV10": [-2.9, -0.1, 1.8], "optB88-vdW": [-0.3, 2.0, 3.7], "RPBE": [-0.2, 2.1, 3.7], "range": [2.8, 2.3, 2.0], "range_without_RPBE": [2.8, 2.3, 2.0]}}}, "in_rev-vdW-DF2": {"apart": {"CH2CH*": "C to 3 Co; H to 1 Co; C to 1 Co", "O*": "O to 3 Co", "C2H2*": "C to 3 Co (×2)", "OH*": "O to 3 Co"}, "along_the_path": {"before": {"eV_against_the_top_on_the_structures_mesh": -0.86, "parting_C3–H5_Å": 1.1, "forming_H5–O6_Å": 2.61, "bonded": "C to 3 Co; H to 1 Co; C to 1 Co; O to 3 Co"}, "top": {"eV_against_the_top_on_the_structures_mesh": 0.0, "parting_C3–H5_Å": 1.44, "forming_H5–O6_Å": 1.29, "bonded": "C to 3 Co; C to 2 Co; H to 1 Co; O to 3 Co"}, "after": {"eV_against_the_top_on_the_structures_mesh": -1.06, "parting_C3–H5_Å": 3.06, "forming_H5–O6_Å": 0.97, "bonded": "C to 3 Co (×2); O to 3 Co"}}, "at_the_top": {"bonds_to_the_slab_Å": {"C1–Co(s)": [1.94, 2.02, 2.21], "C3–Co(s)": [2.03, 2.07], "H5–Co(s)": [1.75], "O6–Co(s)": [1.89, 1.92, 2.06]}, "own_bonds_Å": {"C1–H2": 1.1, "C1–C3": 1.42, "C3–H4": 1.1}, "bader_charge_e": -1.33, "bader_charges_e": {"C1": -0.42, "H2": 0.06, "C3": -0.41, "H4": 0.06, "H5": 0.36, "O6": -0.98}, "work_function_eV": {"clean": 5.21, "with_it": 4.84}, "d_band_centre_of_the_bonded_atoms_when_clean_eV": -1.39, "moment_of_the_cell_μB": {"clean": 106.89, "with_it": 105.66}, "largest_move_of_a_slab_atom_Å": 0.11, "wavenumbers_cm-1": "1514i 120 254 300 333 395 425 481 513 681 783 889 1020 1112 1143 1428 2942 2966", "structure_Å": "C1 0.00 0.00 1.48; H2 0.01 -0.74 2.30; C3 0.51 1.31 1.67; H4 1.10 1.56 2.57; H5 -0.46 2.36 1.70; O6 -1.31 3.26 1.33; Co(s) 0.06 -1.69 0.05; Co(s) -1.24 0.34 0.02; Co(s) 1.36 0.43 0.05; Co(s) 0.14 2.55 0.06; Co(s) -2.48 2.53 0.05; Co(s) -1.17 4.73 0.09"}}, "run_times": ["a search for a fragment's poses with the learned potential PET-MAD (69 atoms): 123 s on 16 vCPUs (Intel Xeon).", "a search for a step's saddles with the learned potential PET-MAD (70 atoms): 1,447 s on 16 vCPUs (AMD EPYC).", "rev-vdW-DF2 search for a saddle and its ends in our DFT code, with the learned potential PET-MAD choosing the steps, 2 runs (70 atoms): 1,377 to 6,233 s each on 16 vCPUs (AMD EPYC, Intel Xeon).", "rev-vdW-DF2 relaxation of a slab in our DFT code (64 atoms): 82 s on 16 vCPUs (Intel Xeon).", "rev-vdW-DF2 single point on a slab in our DFT code, with a search for lower electronic states, 3 runs (64 to 70 atoms): 137 to 294 s each on 16 vCPUs (AMD EPYC, Intel Xeon).", "r²SCAN+rVV10 single point on a slab in our DFT code, with a search for lower electronic states, 2 runs (64 to 70 atoms): 241 to 323 s each on 16 vCPUs (AMD EPYC).", "optB88-vdW single point on a slab in our DFT code, with a search for lower electronic states, 2 runs (64 to 70 atoms): 191 to 277 s each on 16 vCPUs (AMD EPYC, Intel Xeon).", "RPBE single point on a slab in our DFT code, with a search for lower electronic states, 2 runs (64 to 70 atoms): 124 to 367 s each on 16 vCPUs (AMD EPYC, Intel Xeon).", "searches for saddles and their ends with a learned potential, and not DFT (70 atoms): 14 s on one shared H100.", "rev-vdW-DF2 force constants of an adsorbate by finite differences in our DFT code (70 atoms): 2,089 s on 16 vCPUs (Intel Xeon)."]}